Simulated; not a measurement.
{"series": "A molecule breaks one of a surface atom's bonds (the proton's relay: none; the surface: β-Si₃N₄(0001) with 6.0 NH₂ and 6.0 NH per nm²; the site: 1; the bond: to Br; the atom's end groups: Br; the atom's bonds to the solid: 3)", "what_changes": "the etchant", "about": "These values are gathered from the members' own records, and the series may have further members that aren't given here. A pair of members is compared in the methods that have both. The methods disagree on it if two put it in opposite orders, each by more than any stated margin, and it's otherwise too close to tell if one is within that margin. Signs are counted likewise. A percentage is null where the mean size is within the margin. Agreement between methods doesn't show that they're right.", "quantities": [{"quantity": "the barrier from the lowest earlier minimum on the surface to the saddle, in eV", "methods_and_checks": [{"for": ["HCl"], "about": "Plane-wave PAW DFT on slabs in VASP 6.6.1, with no zero-point terms. A learned potential proposed the structures, r²SCAN+rVV10 converged them, and any other method is a single point on those. Where 17 saddles from the same search were set against experiments, mostly for small molecules on silicon and metals, r²SCAN+rVV10's energy from the gas was off by 0.38 eV on average (70% of their mean size), and too low in 16. Against seven measured activation energies of eliminations from silanes, halodisilanes and germanes in the gas, r²SCAN+rVV10 with zero-point terms was off by 0.18 eV on average (8%), and missed our mark on the changes between like reactions (0.28 eV off, or about 100% of their mean size). On those molecules ωB97M-V (7%) and CCSD(T) (5%) met our marks. The highest step of one atom's removal didn't predict the measured activation energies of eight whole etches of Si and SiO₂, and missed our mark. Three of those, all by halogens or their atoms, had a stage for which no path to a stable product was found, and the other five were off by 0.8 eV on average (about 80%). These checks, and any counts of repeated searches, are from calculations in our DFT code, another code. The quickest 26 of 28 steps that were searched afresh in both codes had the same sort of outcome, though in one a search found only a part of the path. Their r²SCAN+rVV10 barriers and other energies differed by a mean 0.018 eV (under 2%), and by at most 0.05 eV but for two reaction energies (0.13 and 0.28 eV), whose searches probably found different products. The other 2 weren't compared. RPBE has no dispersion term, so can put a state that dispersion binds, as it does a large adsorbed molecule, far too high. The methods' agreement is therefore also counted without it."}, {"for": ["HF", "H₂O"], "about": "Plane-wave PAW DFT on slabs in VASP 6.6.1, with no zero-point terms. A learned potential proposed the structures, r²SCAN+rVV10 converged them, and any other method is a single point on those. Where 17 saddles from the same search were set against experiments, mostly for small molecules on silicon and metals, r²SCAN+rVV10's energy from the gas was off by 0.38 eV on average (70% of their mean size), and too low in 16. Against seven measured activation energies of eliminations from silanes, halodisilanes and germanes in the gas, r²SCAN+rVV10 with zero-point terms was off by 0.18 eV on average (8%), and missed our mark on the changes between like reactions (0.28 eV off, or about 100% of their mean size). On those molecules ωB97M-V (7%) and CCSD(T) (5%) met our marks. The highest step of one atom's removal didn't predict the measured activation energies of eight whole etches of Si and SiO₂, and missed our mark. Three of those, all by halogens or their atoms, had a stage for which no path to a stable product was found, and the other five were off by 0.8 eV on average (about 80%). These checks, and any counts of repeated searches, are from calculations in our DFT code, another code. The quickest 26 of 28 steps that were searched afresh in both codes had the same sort of outcome, though in one a search found only a part of the path. Their r²SCAN+rVV10 barriers and other energies differed by a mean 0.018 eV (under 2%), and by at most 0.05 eV but for two reaction energies (0.13 and 0.28 eV), whose searches probably found different products. The other 2 weren't compared. RPBE has no dispersion term, so can put a state that dispersion binds, as it does a large adsorbed molecule, far too high. The methods' agreement is therefore also counted without it. A value “on a cluster” is a hybrid's on the slab, corrected to the named method on a cluster that is cut from it, and so isn't independent of that hybrid's."}], "members": [{"member": "HCl", "note": "No path was found."}, {"member": "HF", "note": "Its own record lists a doubt.", "r²SCAN+rVV10": 1.56, "CCSD(T) on a cluster": 1.89, "HSE06-D3(BJ)": 1.68, "rev-vdW-DF2": 1.49, "RPBE": 1.34, "ωB97M-V on a cluster": 1.72}, {"member": "H₂O", "note": "Its own record lists a doubt. Its saddle is very loose, or another motion's.", "r²SCAN+rVV10": 1.51, "CCSD(T) on a cluster": 1.79, "HSE06-D3(BJ)": 1.58, "rev-vdW-DF2": 1.38, "RPBE": 1.16, "ωB97M-V on a cluster": 1.61}], "agreement": {"margin": 0.03, "all methods but CCSD(T) on a cluster and RPBE and ωB97M-V on a cluster": {"on_each_member's_sign": {"agree": 2, "disagree": 0}, "on_each_pair's_order": {"agree": 1, "disagree": 0}}, "all methods": {"on_each_member's_sign": {"agree": 2, "disagree": 0}, "on_each_pair's_order": {"agree": 1, "disagree": 0}}, "HSE06-D3(BJ) against r²SCAN+rVV10": {"on_each_member's_sign": {"agree": 2, "disagree": 0}, "on_each_pair's_order": {"agree": 1, "disagree": 0}, "mean_difference": 0.095, "mean_absolute_difference_as_percent_of_the_mean_size": 6.2, "mean_absolute_difference_in_changes_between_members_as_percent_of_their_mean_size": 100.0}, "rev-vdW-DF2 against r²SCAN+rVV10": {"on_each_member's_sign": {"agree": 2, "disagree": 0}, "on_each_pair's_order": {"agree": 1, "disagree": 0}, "mean_difference": -0.1, "mean_absolute_difference_as_percent_of_the_mean_size": 6.5, "mean_absolute_difference_in_changes_between_members_as_percent_of_their_mean_size": 120.0}, "CCSD(T) on a cluster against r²SCAN+rVV10": {"on_each_member's_sign": {"agree": 2, "disagree": 0}, "on_each_pair's_order": {"agree": 1, "disagree": 0}, "mean_difference": 0.305, "mean_absolute_difference_as_percent_of_the_mean_size": 19.9, "mean_absolute_difference_in_changes_between_members_as_percent_of_their_mean_size": 100.0}, "RPBE against r²SCAN+rVV10": {"on_each_member's_sign": {"agree": 2, "disagree": 0}, "on_each_pair's_order": {"agree": 1, "disagree": 0}, "mean_difference": -0.285, "mean_absolute_difference_as_percent_of_the_mean_size": 18.6, "mean_absolute_difference_in_changes_between_members_as_percent_of_their_mean_size": 260.0}, "ωB97M-V on a cluster against r²SCAN+rVV10": {"on_each_member's_sign": {"agree": 2, "disagree": 0}, "on_each_pair's_order": {"agree": 1, "disagree": 0}, "mean_difference": 0.13, "mean_absolute_difference_as_percent_of_the_mean_size": 8.5, "mean_absolute_difference_in_changes_between_members_as_percent_of_their_mean_size": 120.0}}}, {"quantity": "the largest rise on the whole way from the reactants to the products, any desorption included, in eV", "methods_and_checks": [{"for": ["HCl"], "about": "Plane-wave PAW DFT on slabs in VASP 6.6.1, with no zero-point terms. A learned potential proposed the structures, r²SCAN+rVV10 converged them, and any other method is a single point on those. Where 17 saddles from the same search were set against experiments, mostly for small molecules on silicon and metals, r²SCAN+rVV10's energy from the gas was off by 0.38 eV on average (70% of their mean size), and too low in 16. Against seven measured activation energies of eliminations from silanes, halodisilanes and germanes in the gas, r²SCAN+rVV10 with zero-point terms was off by 0.18 eV on average (8%), and missed our mark on the changes between like reactions (0.28 eV off, or about 100% of their mean size). On those molecules ωB97M-V (7%) and CCSD(T) (5%) met our marks. The highest step of one atom's removal didn't predict the measured activation energies of eight whole etches of Si and SiO₂, and missed our mark. Three of those, all by halogens or their atoms, had a stage for which no path to a stable product was found, and the other five were off by 0.8 eV on average (about 80%). These checks, and any counts of repeated searches, are from calculations in our DFT code, another code. The quickest 26 of 28 steps that were searched afresh in both codes had the same sort of outcome, though in one a search found only a part of the path. Their r²SCAN+rVV10 barriers and other energies differed by a mean 0.018 eV (under 2%), and by at most 0.05 eV but for two reaction energies (0.13 and 0.28 eV), whose searches probably found different products. The other 2 weren't compared. RPBE has no dispersion term, so can put a state that dispersion binds, as it does a large adsorbed molecule, far too high. The methods' agreement is therefore also counted without it."}, {"for": ["HF", "H₂O"], "about": "Plane-wave PAW DFT on slabs in VASP 6.6.1, with no zero-point terms. A learned potential proposed the structures, r²SCAN+rVV10 converged them, and any other method is a single point on those. Where 17 saddles from the same search were set against experiments, mostly for small molecules on silicon and metals, r²SCAN+rVV10's energy from the gas was off by 0.38 eV on average (70% of their mean size), and too low in 16. Against seven measured activation energies of eliminations from silanes, halodisilanes and germanes in the gas, r²SCAN+rVV10 with zero-point terms was off by 0.18 eV on average (8%), and missed our mark on the changes between like reactions (0.28 eV off, or about 100% of their mean size). On those molecules ωB97M-V (7%) and CCSD(T) (5%) met our marks. The highest step of one atom's removal didn't predict the measured activation energies of eight whole etches of Si and SiO₂, and missed our mark. Three of those, all by halogens or their atoms, had a stage for which no path to a stable product was found, and the other five were off by 0.8 eV on average (about 80%). These checks, and any counts of repeated searches, are from calculations in our DFT code, another code. The quickest 26 of 28 steps that were searched afresh in both codes had the same sort of outcome, though in one a search found only a part of the path. Their r²SCAN+rVV10 barriers and other energies differed by a mean 0.018 eV (under 2%), and by at most 0.05 eV but for two reaction energies (0.13 and 0.28 eV), whose searches probably found different products. The other 2 weren't compared. RPBE has no dispersion term, so can put a state that dispersion binds, as it does a large adsorbed molecule, far too high. The methods' agreement is therefore also counted without it. A value “on a cluster” is a hybrid's on the slab, corrected to the named method on a cluster that is cut from it, and so isn't independent of that hybrid's."}], "members": [{"member": "HCl", "note": "No path was found."}, {"member": "HF", "note": "Its own record lists a doubt.", "r²SCAN+rVV10": 1.56, "CCSD(T) on a cluster": 1.89, "HSE06-D3(BJ)": 1.68, "rev-vdW-DF2": 1.49, "RPBE": 1.34, "ωB97M-V on a cluster": 1.72}, {"member": "H₂O", "note": "Its own record lists a doubt. Its saddle is very loose, or another motion's.", "r²SCAN+rVV10": 1.51, "CCSD(T) on a cluster": 1.79, "HSE06-D3(BJ)": 1.58, "rev-vdW-DF2": 1.38, "RPBE": 1.16, "ωB97M-V on a cluster": 1.61}], "agreement": {"margin": 0.03, "all methods but CCSD(T) on a cluster and RPBE and ωB97M-V on a cluster": {"on_each_member's_sign": {"agree": 2, "disagree": 0}, "on_each_pair's_order": {"agree": 1, "disagree": 0}}, "all methods": {"on_each_member's_sign": {"agree": 2, "disagree": 0}, "on_each_pair's_order": {"agree": 1, "disagree": 0}}, "HSE06-D3(BJ) against r²SCAN+rVV10": {"on_each_member's_sign": {"agree": 2, "disagree": 0}, "on_each_pair's_order": {"agree": 1, "disagree": 0}, "mean_difference": 0.095, "mean_absolute_difference_as_percent_of_the_mean_size": 6.2, "mean_absolute_difference_in_changes_between_members_as_percent_of_their_mean_size": 100.0}, "rev-vdW-DF2 against r²SCAN+rVV10": {"on_each_member's_sign": {"agree": 2, "disagree": 0}, "on_each_pair's_order": {"agree": 1, "disagree": 0}, "mean_difference": -0.1, "mean_absolute_difference_as_percent_of_the_mean_size": 6.5, "mean_absolute_difference_in_changes_between_members_as_percent_of_their_mean_size": 120.0}, "CCSD(T) on a cluster against r²SCAN+rVV10": {"on_each_member's_sign": {"agree": 2, "disagree": 0}, "on_each_pair's_order": {"agree": 1, "disagree": 0}, "mean_difference": 0.305, "mean_absolute_difference_as_percent_of_the_mean_size": 19.9, "mean_absolute_difference_in_changes_between_members_as_percent_of_their_mean_size": 100.0}, "RPBE against r²SCAN+rVV10": {"on_each_member's_sign": {"agree": 2, "disagree": 0}, "on_each_pair's_order": {"agree": 1, "disagree": 0}, "mean_difference": -0.285, "mean_absolute_difference_as_percent_of_the_mean_size": 18.6, "mean_absolute_difference_in_changes_between_members_as_percent_of_their_mean_size": 260.0}, "ωB97M-V on a cluster against r²SCAN+rVV10": {"on_each_member's_sign": {"agree": 2, "disagree": 0}, "on_each_pair's_order": {"agree": 1, "disagree": 0}, "mean_difference": 0.13, "mean_absolute_difference_as_percent_of_the_mean_size": 8.5, "mean_absolute_difference_in_changes_between_members_as_percent_of_their_mean_size": 120.0}}}, {"quantity": "the saddle's energy from the gas, in eV", "methods_and_checks": [{"for": ["HCl"], "about": "Plane-wave PAW DFT on slabs in VASP 6.6.1, with no zero-point terms. A learned potential proposed the structures, r²SCAN+rVV10 converged them, and any other method is a single point on those. Where 17 saddles from the same search were set against experiments, mostly for small molecules on silicon and metals, r²SCAN+rVV10's energy from the gas was off by 0.38 eV on average (70% of their mean size), and too low in 16. Against seven measured activation energies of eliminations from silanes, halodisilanes and germanes in the gas, r²SCAN+rVV10 with zero-point terms was off by 0.18 eV on average (8%), and missed our mark on the changes between like reactions (0.28 eV off, or about 100% of their mean size). On those molecules ωB97M-V (7%) and CCSD(T) (5%) met our marks. The highest step of one atom's removal didn't predict the measured activation energies of eight whole etches of Si and SiO₂, and missed our mark. Three of those, all by halogens or their atoms, had a stage for which no path to a stable product was found, and the other five were off by 0.8 eV on average (about 80%). These checks, and any counts of repeated searches, are from calculations in our DFT code, another code. The quickest 26 of 28 steps that were searched afresh in both codes had the same sort of outcome, though in one a search found only a part of the path. Their r²SCAN+rVV10 barriers and other energies differed by a mean 0.018 eV (under 2%), and by at most 0.05 eV but for two reaction energies (0.13 and 0.28 eV), whose searches probably found different products. The other 2 weren't compared. RPBE has no dispersion term, so can put a state that dispersion binds, as it does a large adsorbed molecule, far too high. The methods' agreement is therefore also counted without it."}, {"for": ["HF", "H₂O"], "about": "Plane-wave PAW DFT on slabs in VASP 6.6.1, with no zero-point terms. A learned potential proposed the structures, r²SCAN+rVV10 converged them, and any other method is a single point on those. Where 17 saddles from the same search were set against experiments, mostly for small molecules on silicon and metals, r²SCAN+rVV10's energy from the gas was off by 0.38 eV on average (70% of their mean size), and too low in 16. Against seven measured activation energies of eliminations from silanes, halodisilanes and germanes in the gas, r²SCAN+rVV10 with zero-point terms was off by 0.18 eV on average (8%), and missed our mark on the changes between like reactions (0.28 eV off, or about 100% of their mean size). On those molecules ωB97M-V (7%) and CCSD(T) (5%) met our marks. The highest step of one atom's removal didn't predict the measured activation energies of eight whole etches of Si and SiO₂, and missed our mark. Three of those, all by halogens or their atoms, had a stage for which no path to a stable product was found, and the other five were off by 0.8 eV on average (about 80%). These checks, and any counts of repeated searches, are from calculations in our DFT code, another code. The quickest 26 of 28 steps that were searched afresh in both codes had the same sort of outcome, though in one a search found only a part of the path. Their r²SCAN+rVV10 barriers and other energies differed by a mean 0.018 eV (under 2%), and by at most 0.05 eV but for two reaction energies (0.13 and 0.28 eV), whose searches probably found different products. The other 2 weren't compared. RPBE has no dispersion term, so can put a state that dispersion binds, as it does a large adsorbed molecule, far too high. The methods' agreement is therefore also counted without it. A value “on a cluster” is a hybrid's on the slab, corrected to the named method on a cluster that is cut from it, and so isn't independent of that hybrid's."}], "members": [{"member": "HCl", "note": "No path was found."}, {"member": "HF", "note": "Its own record lists a doubt.", "r²SCAN+rVV10": 0.74, "CCSD(T) on a cluster": 1.14, "HSE06-D3(BJ)": 0.92, "rev-vdW-DF2": 0.72, "RPBE": 0.87, "ωB97M-V on a cluster": 0.95}, {"member": "H₂O", "note": "Its own record lists a doubt. Its saddle is very loose, or another motion's.", "r²SCAN+rVV10": 0.96, "CCSD(T) on a cluster": 1.32, "HSE06-D3(BJ)": 1.1, "rev-vdW-DF2": 0.93, "RPBE": 1.12, "ωB97M-V on a cluster": 1.14}], "agreement": {"margin": 0.03, "all methods but CCSD(T) on a cluster and RPBE and ωB97M-V on a cluster": {"on_each_member's_sign": {"agree": 2, "disagree": 0}, "on_each_pair's_order": {"agree": 1, "disagree": 0}}, "all methods": {"on_each_member's_sign": {"agree": 2, "disagree": 0}, "on_each_pair's_order": {"agree": 1, "disagree": 0}}, "HSE06-D3(BJ) against r²SCAN+rVV10": {"on_each_member's_sign": {"agree": 2, "disagree": 0}, "on_each_pair's_order": {"agree": 1, "disagree": 0}, "mean_difference": 0.16, "mean_absolute_difference_as_percent_of_the_mean_size": 18.8, "mean_absolute_difference_in_changes_between_members_as_percent_of_their_mean_size": 18.2}, "rev-vdW-DF2 against r²SCAN+rVV10": {"on_each_member's_sign": {"agree": 2, "disagree": 0}, "on_each_pair's_order": {"agree": 1, "disagree": 0}, "mean_difference": -0.025, "mean_absolute_difference_as_percent_of_the_mean_size": 2.9, "mean_absolute_difference_in_changes_between_members_as_percent_of_their_mean_size": 4.5}, "CCSD(T) on a cluster against r²SCAN+rVV10": {"on_each_member's_sign": {"agree": 2, "disagree": 0}, "on_each_pair's_order": {"agree": 1, "disagree": 0}, "mean_difference": 0.38, "mean_absolute_difference_as_percent_of_the_mean_size": 44.7, "mean_absolute_difference_in_changes_between_members_as_percent_of_their_mean_size": 18.2}, "RPBE against r²SCAN+rVV10": {"on_each_member's_sign": {"agree": 2, "disagree": 0}, "on_each_pair's_order": {"agree": 1, "disagree": 0}, "mean_difference": 0.145, "mean_absolute_difference_as_percent_of_the_mean_size": 17.1, "mean_absolute_difference_in_changes_between_members_as_percent_of_their_mean_size": 13.6}, "ωB97M-V on a cluster against r²SCAN+rVV10": {"on_each_member's_sign": {"agree": 2, "disagree": 0}, "on_each_pair's_order": {"agree": 1, "disagree": 0}, "mean_difference": 0.195, "mean_absolute_difference_as_percent_of_the_mean_size": 22.9, "mean_absolute_difference_in_changes_between_members_as_percent_of_their_mean_size": 13.6}}}, {"quantity": "the adsorption energy, in eV"}, {"quantity": "the reaction energy, in eV", "methods_and_checks": [{"for": ["HCl"], "about": "Plane-wave PAW DFT on slabs in VASP 6.6.1, with no zero-point terms. A learned potential proposed the structures, r²SCAN+rVV10 converged them, and any other method is a single point on those. Where 17 saddles from the same search were set against experiments, mostly for small molecules on silicon and metals, r²SCAN+rVV10's energy from the gas was off by 0.38 eV on average (70% of their mean size), and too low in 16. Against seven measured activation energies of eliminations from silanes, halodisilanes and germanes in the gas, r²SCAN+rVV10 with zero-point terms was off by 0.18 eV on average (8%), and missed our mark on the changes between like reactions (0.28 eV off, or about 100% of their mean size). On those molecules ωB97M-V (7%) and CCSD(T) (5%) met our marks. The highest step of one atom's removal didn't predict the measured activation energies of eight whole etches of Si and SiO₂, and missed our mark. Three of those, all by halogens or their atoms, had a stage for which no path to a stable product was found, and the other five were off by 0.8 eV on average (about 80%). These checks, and any counts of repeated searches, are from calculations in our DFT code, another code. The quickest 26 of 28 steps that were searched afresh in both codes had the same sort of outcome, though in one a search found only a part of the path. Their r²SCAN+rVV10 barriers and other energies differed by a mean 0.018 eV (under 2%), and by at most 0.05 eV but for two reaction energies (0.13 and 0.28 eV), whose searches probably found different products. The other 2 weren't compared. RPBE has no dispersion term, so can put a state that dispersion binds, as it does a large adsorbed molecule, far too high. The methods' agreement is therefore also counted without it."}, {"for": ["HF", "H₂O"], "about": "Plane-wave PAW DFT on slabs in VASP 6.6.1, with no zero-point terms. A learned potential proposed the structures, r²SCAN+rVV10 converged them, and any other method is a single point on those. Where 17 saddles from the same search were set against experiments, mostly for small molecules on silicon and metals, r²SCAN+rVV10's energy from the gas was off by 0.38 eV on average (70% of their mean size), and too low in 16. Against seven measured activation energies of eliminations from silanes, halodisilanes and germanes in the gas, r²SCAN+rVV10 with zero-point terms was off by 0.18 eV on average (8%), and missed our mark on the changes between like reactions (0.28 eV off, or about 100% of their mean size). On those molecules ωB97M-V (7%) and CCSD(T) (5%) met our marks. The highest step of one atom's removal didn't predict the measured activation energies of eight whole etches of Si and SiO₂, and missed our mark. Three of those, all by halogens or their atoms, had a stage for which no path to a stable product was found, and the other five were off by 0.8 eV on average (about 80%). These checks, and any counts of repeated searches, are from calculations in our DFT code, another code. The quickest 26 of 28 steps that were searched afresh in both codes had the same sort of outcome, though in one a search found only a part of the path. Their r²SCAN+rVV10 barriers and other energies differed by a mean 0.018 eV (under 2%), and by at most 0.05 eV but for two reaction energies (0.13 and 0.28 eV), whose searches probably found different products. The other 2 weren't compared. RPBE has no dispersion term, so can put a state that dispersion binds, as it does a large adsorbed molecule, far too high. The methods' agreement is therefore also counted without it. A value “on a cluster” is a hybrid's on the slab, corrected to the named method on a cluster that is cut from it, and so isn't independent of that hybrid's."}], "members": [{"member": "HCl", "note": "Its own record lists a doubt.", "r²SCAN+rVV10": -0.04, "HSE06-D3(BJ)": 0.03, "rev-vdW-DF2": -0.02, "RPBE": -0.07}, {"member": "HF", "note": "Its own record lists a doubt.", "r²SCAN+rVV10": -0.62, "CCSD(T) on a cluster": -0.52, "HSE06-D3(BJ)": -0.39, "rev-vdW-DF2": -0.52, "RPBE": -0.74, "ωB97M-V on a cluster": -0.49}, {"member": "H₂O", "note": "Its own record lists a doubt. It's to the lowest product found. The path's own is +0.01 eV in r²SCAN+rVV10.", "r²SCAN+rVV10": -0.34, "HSE06-D3(BJ)": -0.18, "rev-vdW-DF2": -0.29, "RPBE": -0.36}], "agreement": {"margin": 0.03, "all methods but RPBE and CCSD(T) on a cluster and ωB97M-V on a cluster": {"on_each_member's_sign": {"agree": 2, "disagree": 0, "too_close_to_tell": 1}, "on_each_pair's_order": {"agree": 3, "disagree": 0}}, "all methods": {"on_each_member's_sign": {"agree": 2, "disagree": 0, "too_close_to_tell": 1}, "on_each_pair's_order": {"agree": 3, "disagree": 0}}, "HSE06-D3(BJ) against r²SCAN+rVV10": {"on_each_member's_sign": {"agree": 2, "disagree": 0, "too_close_to_tell": 1}, "on_each_pair's_order": {"agree": 3, "disagree": 0}, "mean_difference": 0.153, "mean_absolute_difference_as_percent_of_the_mean_size": 46.0, "mean_absolute_difference_in_changes_between_members_as_percent_of_their_mean_size": 27.6}, "rev-vdW-DF2 against r²SCAN+rVV10": {"on_each_member's_sign": {"agree": 2, "disagree": 0, "too_close_to_tell": 1}, "on_each_pair's_order": {"agree": 3, "disagree": 0}, "mean_difference": 0.0567, "mean_absolute_difference_as_percent_of_the_mean_size": 17.0, "mean_absolute_difference_in_changes_between_members_as_percent_of_their_mean_size": 13.8}, "RPBE against r²SCAN+rVV10": {"on_each_member's_sign": {"agree": 3, "disagree": 0}, "on_each_pair's_order": {"agree": 3, "disagree": 0}, "mean_difference": -0.0567, "mean_absolute_difference_as_percent_of_the_mean_size": 17.0, "mean_absolute_difference_in_changes_between_members_as_percent_of_their_mean_size": 17.2}}}]}